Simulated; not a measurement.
{"formula": "TiS2", "space_group": "R-3m", "property": "point defect", "of": {"defect": "Si on Ti's site"}, "method": {"name": "HSE06 supercell at one k-point, with the atoms held where r²SCAN+rVV10 left them after a search in PBEsol, and corrected for its size", "program": "VASP 6.6.1, with our DFT code for the band gap and the permittivities, and pydefect 0.10.1 for the correction", "known_error": "This sort of defect wasn't checked systematically, but donors' levels deeper than 0.1 eV were 0.3 eV from measured ones on average, and anion vacancies' 0.5 eV."}, "notes": ["Charges from +2 to −2 were calculated, in a supercell of 48 atoms whose images lie 10.1 Å apart. There, at one mean-value k-point, away from Γ, VASP relaxed 13 defect structures with PBEsol, and then, with r²SCAN+rVV10, the best at each charge that the defect held. A relaxation stops, often at its first step in the second functional, once it is predicted to gain under 4 meV more in the first or 8 meV in the second, and that gain is counted. One that runs out of steps may have up to 50 meV left. The size correction (after Kumagai and Oba) uses a static permittivity of 6 to 130 by axis.", "VASP then ran HSE06 on one of the defect's structures and on the perfect cell, with the atoms held. Those are the states that were stable in r²SCAN or might become so, and the hybrid hasn't tested any other charge. The valence-band top is the perfect cell's highest level, moved by r²SCAN's step from its k-point to the true top, and the gap of 0.7 eV is HSE06's by our DFT code.", "An electron that might trap itself beside it wasn't sought. Only the nearest neighbours are listed, so longer bonds may be left out."], "caution": "The crystal's structure or ground state is in some doubt; see the notes after the results.", "values": {"host_band_gap_eV": 0.66, "stable_charges": [0], "transition_levels": []}, "structure": {"cell": {"a": 3.41, "c": 18.91}, "sites": [["Ti", "3a", 0, 0, 0], ["S", "6c", 0, 0, 0.4076]], "relaxed_in": "r²SCAN+rVV10", "starting_structure": "a calculated one from the Materials Project"}, "ground_state": {"method": "r²SCAN+rVV10", "program": "our DFT code", "energy_above_hull_meV_per_atom": 27, "magnetic_order": "none"}, "notes_on_the_results": {"notes": ["The defect is neutral at every Fermi level, with no level found in the gap. No positive state was found to be stable in the gap. No negative state was found to be stable in the gap.", "Counting from the valence-band top, the study from r²SCAN+rVV10's energies, in the same gap, has no level in the gap.", "At a charge of 0, it has 6 S at 2.29 to 2.32 Å, where Ti had 6 S at 2.42 Å.", "The remaining notes are on the crystal's structure and ground state.", "The crystal's relaxation moved far from the starting structure.", "The crystal lies 27 meV per atom above another structure of this formula, one from the Materials Project in space group P-3m1.", "In r²SCAN+rVV10, a gap as narrow as this crystal's is often half the real one, or less."]}, "run_times": {"this_property": ["Our DFT code, r²SCAN single point, 2 runs (3 atoms): 5 s (196 k-points) and 6 s (722 k-points) on 4 vCPUs (AMD EPYC).", "Our DFT code, r²SCAN single point with band energies, 3 runs (3 atoms, 432 k-points): from 5 s (bands at 8 k-points) to 7 s (bands at 214 k-points) on 4 vCPUs (AMD EPYC), summing to 17 s.", "Our DFT code, HSE06 single point with band energies (3 atoms, 256 k-points, bands at 1 k-point): 15 s on 16 vCPUs (AMD EPYC).", "Our DFT code, HSE06 single point (3 atoms, 256 k-points): 9 s on 16 vCPUs (AMD EPYC).", "Our DFT code, r²SCAN DFPT Γ-point phonons, permittivity and Born charges with their ground state (3 atoms, 722 k-points, 3,136-point k-mesh for the density and further k-points of its own for the field's response): 26 s on 16 vCPUs (AMD EPYC).", "pydefect, finite-size charge corrections, 13 runs: 3 to 4 s each on 4 vCPUs (AMD EPYC), summing to 46 s.", "Its runs, timed or not, include those on the perfect crystal, and the semilocal search for the defect's structures."]}}